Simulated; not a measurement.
{"formula": "Ti2Rh5P", "space_group": "Pbam", "property": "electric field gradients and quadrupole couplings", "method": {"name": "r²SCAN", "program": "dft", "known_error": "In our tests on 74 crystals, 83 quadrupole couplings of various elements lay typically 10% from the measured ones, and within 25% four times in five, though small ones can be far off."}, "notes": ["The gradients are for atoms at rest. Vzz is the tensor's principal value of largest size. A coupling is the size of eQVzz/h, for the isotope's tabulated quadrupole moment Q (Stone, IAEA, INDC(NDS)-0833, 2021). A site's number counts its element's sites in the structure's order."], "caution": "Some of these results are doubtful; see the notes after them.", "values": {"sites": {"Ti": {"Vzz_1e21_V_per_m2": -1.97, "asymmetry": 0.45, "Vzz_axis": "at 50° to its shortest bond (to Rh)", "isotope": "49Ti", "quadrupole_coupling_size_MHz": 11.8, "highest_NQR_line_MHz": 2.47}, "Rh1": {"Vzz_1e21_V_per_m2": -5.84, "asymmetry": 0.75}, "Rh2": {"Vzz_1e21_V_per_m2": 1.92, "asymmetry": 0.05}, "Rh3": {"Vzz_1e21_V_per_m2": -5.1, "asymmetry": 0.43}, "P": {"Vzz_1e21_V_per_m2": 4.28, "asymmetry": 0.19}}}, "structure": {"cell": {"a": 5.399, "b": 10.388, "c": 3.887}, "sites": [["Ti", "4g", 0.1672, 0.1433, 0], ["Rh", "2b", 0, 0, 0.5], ["Rh", "4g", 0.1809, 0.3982, 0], ["Rh", "4h", 0.0797, 0.7367, 0.5], ["P", "2d", 0, 0.5, 0.5]], "relaxed_in": "r²SCAN", "starting_structure": "a guess, made by putting other elements into another crystal's structure, and relaxing or resizing it with learned potentials"}, "ground_state": {"method": "r²SCAN", "program": "dft", "energy_above_hull_meV_per_atom": 0, "magnetic_order": "none"}, "notes_on_the_results": {"notes": ["At Rh1, Rh2, Rh3 and P, a coarser mesh of k-points may change the gradient by up to a quarter, or by 0.04 × 10²¹ V/m² where it is small."]}, "run_times": {"this_property": ["r²SCAN single point with electric field gradients, 2 runs (16 atoms): 18 s (420 k-points) and 25 s (864 k-points) on 16 vCPUs (AMD EPYC)."]}}